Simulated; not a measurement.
{"formula": "Fe2Mo3O8", "space_group": "P6_3mc", "property": "relaxed structure and ground state", "method": {"name": "LAK", "program": "VASP 6.6.1", "in_general": "The crystal is relaxed with density functional theory in VASP, a plane-wave PAW code, using LAK, a meta-GGA functional, with spin. DFT starts from a learned potential's guess (PET-MAD or PET-OMat) where that lies near the starting structure, and from the starting structure too where the guess goes far. A few collinear magnetic orders are tried wherever a moment survives, and the relaxation keeps the starting symmetry unless such an order lowers it. All this is at 0 K, for perfectly ordered crystals, without zero-point energy, spin–orbit coupling, a Hubbard U or long-range dispersion forces. VASP gives the energies, forces and stresses, and our own optimiser moves the atoms and the cell, with the stress corrected for the finite cutoff."}, "caution": "Some of these results are doubtful; see the notes after them.", "structure": {"cell": {"a": 5.856, "c": 9.873}, "sites": [["Fe", "2b", "1/3", "2/3", 0], ["Fe", "2b", "1/3", "2/3", 0.4231], ["Mo", "6c", 0.1433, 0.8567, 0.6959], ["O", "2a", 0, 0, 0.0526], ["O", "2b", "1/3", "2/3", 0.8027], ["O", "6c", 0.17, 0.83, 0.3158], ["O", "6c", 0.4907, 0.5093, 0.5707]], "relaxed_in": "LAK", "starting_structure": "a measured one from the Crystallography Open Database", "before_relaxation": {"space_group": "P6_3mc", "cell": {"a": 5.781, "c": 10.06}, "sites": [["Fe", "2b", "1/3", "2/3", 0], ["Fe", "2b", "1/3", "2/3", 0.4384], ["Mo", "6c", 0.146, 0.854, 0.7004], ["O", "2a", 0, 0, 0.0581], ["O", "2b", "1/3", "2/3", 0.8018], ["O", "6c", 0.1665, 0.8335, 0.3152], ["O", "6c", 0.4872, 0.5128, 0.5859]]}}, "values": {"volume_Å3_per_atom": 11.28, "density_g_per_cm3": 5.98, "formation_energy_eV_per_atom": -1.981, "band_gap_eV": 0.21, "least_direct_gap_eV": 0.29, "magnetic_order": "antiferromagnetic", "net_spin_moment_μB_per_formula_unit": 0.0, "largest_atomic_spin_moment_μB": 3.71}, "measured": ["Measured at an unlisted temperature: a = 5.781 Å and c = 10.060 Å (Kanazawa and Sasaki, Acta Crystallographica C, 1986; COD 9007714). The relaxed volume is 0.7% larger. In the measured cell, the relaxed fractional coordinates put every atom within 0.10 Å of its measured place. One Fe atom's 4 nearest O in the measured crystal lie at a mean of 1.99 Å, and in the relaxed one the same atoms lie at a mean of 1.92 Å. Either the calculation or the measurement may be at fault, since published coordinates are often much less sure than the cell."], "notes_on_the_results": {"notes": ["Relaxed Fe₂Mo₃O₈: space group P6_3mc, 26 atoms in the primitive cell, 11.28 Å³ per atom, 5.98 g/cm³", "Neighbours: Fe1 has 4 O (3 at 1.92 and 1 at 1.95 Å) [FeO₄ tetrahedron]. Fe2 has 6 O (3 at 1.97 and 3 at 2.16 Å) [FeO₆ octahedron, angles 80 to 94°]. Mo has 6 O at 2.00 to 2.20 Å and 2 Mo at 2.52 Å [MoO₆ octahedron, uneven bonds, angles 79 to 102°]. O1 has 3 Mo at 2.03 Å. O2 has 1 Fe at 1.95 Å and 3 Mo at 2.20 Å. O3 has 1 Fe at 1.97 Å and 2 Mo at 2.00 Å. O4 has 2 Fe at 1.92 and 2.16 Å and 2 Mo at 2.17 Å. The shortest Fe–Mo distance is 3.31 Å and Fe–Fe 3.47 Å.", "DFT ends in this structure both from the starting structure and from a learned potential's guess.", "Formation energy: −1.981 eV per atom, from ferromagnetic bcc Fe (space group Im-3m), bcc Mo (space group Im-3m) and O₂ molecules.", "Magnetism: undecided, since the states that were compared may fill their orbitals differently. The results here are for the one that ends lowest, which is antiferromagnetic, with no net moment. Spins are opposed in all of the Fe1–Fe2 pairs at 3.47 Å and in none at 4.18 Å. The spins form alternating (100) layers, 1.7 to 3.4 Å apart. The moments within atomic spheres, whose radii are about 0.4 of each atom's shortest bond and so grow with it, are Fe1 ±3.69; Fe2 ±3.71; Mo ±0.49 and ±0.10; O2 ±0.10; O3 ±0.03; O4 ±0.09 μB.", "This is the lowest state found from 16 collinear starts. On the structure to which parallel spins first relaxed, rougher runs with fewer k-points give the states these energies in meV per Fe, by the share of pairs that are opposed: this order (all of Fe1–Fe2 at 3.45 Å, none at 4.23 Å and all of Fe1–Fe1 at 6.00 Å), −23; 2/3 of Fe1–Fe2 at 3.45 Å, none at 4.23 Å and 2/3 of Fe1–Fe1 at 6.00 Å, −11.9; parallel, 0. With each relaxed and with the full k-points, this state lies 39 meV per Fe below the state whose large Fe spins are parallel. The list leaves out further states, from +0.3 up.", "The starting symmetry leaves electrons in a partly filled degenerate level, which this order's lower symmetry splits. Parallel spins weren't found with it split alike, so the difference between the two isn't a coupling of spins alone, and isn't counted as one.", "That distortion shifts atoms by up to 0.05 Å, which is averaged out in the structure above. Before that averaging, Fe2 has 6 O at 1.96 to 2.19 Å.", "Band gap (LAK): 0.21 eV, indirect, from M to a point near k = (0.25, 0.25, 0). The least direct gap is 0.29 eV, at a point near k = (0.34, 0.32, 0). Here k is in the reciprocal axes of the conventional cell."]}, "run_times": {"this_calculation": ["VASP, LAK single point, 25 runs (26 atoms, light settings): from 20 min (75 k-points) to 4.9 h (75 k-points, spin-polarised) on 4 vCPUs (AMD EPYC), summing to 27 h.", "VASP, LAK single point, 56 runs (spin-polarised): from 7.0 min (26 atoms, 75 k-points, light settings) to 4.1 h (52 atoms, 50 k-points, light settings) on 16 vCPUs, summing to 33 h.", "VASP, LAK single point, 3 runs (52 atoms, spin-polarised): from 56 min (45 k-points) to 2.0 h (90 k-points) on 32 vCPUs (Intel Xeon), summing to 3.9 h.", "The learned potential PET-OMat, finite-difference Hessian to precondition DFT's relaxation, 18 runs: from 10 s to 33 s (both of those: 26 atoms) on 4 vCPUs (AMD EPYC), summing to 4.3 min.", "VASP, LAK relaxation, 12 runs (spin-polarised): from 26 min (26 atoms, 75 k-points, 3 steps) to 5.6 h (52 atoms, 16 k-points, 8 steps) on 16 vCPUs, summing to 28 h.", "VASP, LAK relaxation, 5 runs (spin-polarised): from 1.9 h (52 atoms, 16 k-points, 6 steps) to 3.9 h (26 atoms, 245 k-points, 4 steps) on 32 vCPUs, summing to 15 h.", "VASP, LAK relaxation, unfinished (52 atoms, 54 k-points, spin-polarised): 10 h on 32 vCPUs (AMD EPYC).", "VASP, LAK single point with band energies (26 atoms, 75 k-points, bands at 137 k-points, spin-polarised): 2.3 h on 16 vCPUs (AMD EPYC).", "Together these used 2032 vCPU-hours."]}}